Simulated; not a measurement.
{"formula": "KAgBeCl4", "space_group": "P2_1/m", "property": "relaxed structure and formation energy", "method": {"name": "r²SCAN+rVV10", "program": "dft"}, "notes": ["The hull is built from a list of measured and predicted phases of these elements, in the same method. Most of those were relaxed by a learned potential and then loosely by DFT, which in a few left the potential's cell as it was.", "In our tests the cohesive energies of 22 transition metals missed by 0.4 eV per atom on average, and a compound carries its elements' errors in proportion.", "A label such as Cl1 counts that element's sites, in the structure's order.", "The formation energy is relative to bcc K, fcc Ag, hcp Be and Cl₂ molecules.", "Our list of phases has no other structure of this formula, so none was compared.", "r²SCAN+rVV10 puts Cu's and Ag's filled d levels too high, so such a compound's gap is typically 1 to 2 eV too narrow, and can close."], "structure": {"cell": {"a": 6.2, "b": 6.68, "c": 8.131, "beta": 107.78}, "sites": [["K", "2e", 0.2282, 0.25, 0.429], ["Ag", "2e", 0.2806, 0.25, 0.9534], ["Be", "2e", 0.7089, 0.25, 0.8144], ["Cl", "2e", 0.8878, 0.25, 0.6428], ["Cl", "2e", 0.9157, 0.25, 0.0579], ["Cl", "4f", 0.502, 0.5088, 0.2286]], "relaxed_in": "r²SCAN+rVV10", "before_relaxation": {"source": "a calculated one from the Alexandria database", "space_group": "P2_1/m", "cell": {"a": 6.334, "b": 7.034, "c": 8.317, "beta": 106.3}, "sites": [["K", "2e", 0.2296, 0.25, 0.4257], ["Ag", "2e", 0.302, 0.25, 0.962], ["Be", "2e", 0.7147, 0.25, 0.8068], ["Cl", "2e", 0.8628, 0.25, 0.6216], ["Cl", "2e", 0.9309, 0.25, 0.0366], ["Cl", "4f", 0.4954, 0.5203, 0.2218]]}}, "values": {"formation_energy_eV_per_atom": -1.602, "energy_above_hull_meV_per_atom": 12, "cohesive_energy_eV_per_atom": 3.49, "band_gap_eV": 4.07, "gap_is_direct": false, "least_direct_gap_eV": 4.15, "density_g_per_cm3": 3.08, "volume_Å3_per_atom": 22.9, "magnetic_order": "none", "dimensions_of_bonding": 3, "is_polar": false, "nearest_neighbours_Å": {"Be–Cl": 2.0, "Ag–Cl": 2.65, "K–Cl": 3.05}, "neighbours": {"K": "8 Cl at 3.05 to 3.43 Å [1 more Cl at 3.92 Å]", "Ag": "6 Cl at 2.65 to 2.92 Å [AgCl₆ trigonal prism]", "Be": "4 Cl (1 at 2.00, 1 at 2.03 and 2 at 2.04 Å) [BeCl₄ tetrahedron, angles 105 to 111°]", "Cl1": "1 Be at 2.03 Å, 1 Ag at 2.92 Å and 3 K (1 at 3.12 and 2 at 3.43 Å)", "Cl2": "1 Be at 2.00 Å, 1 Ag at 2.65 Å and 1 K at 3.05 Å", "Cl3": "1 Be at 2.04 Å, 2 Ag at 2.80 and 2.83 Å and 2 K at 3.20 and 3.21 Å"}, "shortest_distances_of_other_pairs_Å": {"Ag–Be": 3.19, "K–Be": 3.61, "K–Ag": 3.98}, "lowest_mixture_of_other_formulas": [{"formula": "K2BeCl4", "space_group": "Pnma", "share_of_atoms": 0.5, "formation_energy_eV_per_atom": -2.112, "structure_is_from": "the Materials Project"}, {"formula": "AgCl", "space_group": "Fm-3m", "share_of_atoms": 0.286, "formation_energy_eV_per_atom": -0.673, "structure_is_from": "the Materials Project"}, {"formula": "BeCl2", "space_group": "I4_1/acd", "share_of_atoms": 0.214, "formation_energy_eV_per_atom": -1.707, "structure_is_from": "the Materials Project"}], "energy_above_that_mixture_meV_per_atom": 12}, "notes_on_the_results": {"notes": ["DFT reaches this structure both by itself and after a learned potential has taken the relaxation's first steps. No distortion of lower symmetry was looked for, except any that an order of spins or orbitals brings, so the crystal may be unstable against one.", "Through its 6 Cl, Ag shares edges with 2 Ag and 2 Be, and corners with 2 Be. Through its 4 Cl, Be shares edges with 2 Ag, and corners with 2 Ag. That count leaves out K.", "No moments survive from a start with parallel spins.", "The band gap is indirect, from a point near k = (0.5, 0.42, 0) to Γ. The least direct gap lies at Γ. Here k is in the reciprocal axes of the conventional cell."], "on_the_method": {"known_error": "On compounds with a large volume per atom in our tests, it missed measured formation enthalpies by 0.06 eV per atom and volumes by 1.7% on average. Its competing phases and elements may have used any of our builds. Put on one zero, their energies agreed within 0.13 meV per atom in nine of ten, but about one magnetic run in fifty ended in another state."}}, "run_times": {"relaxation_and_ground_state": ["The learned potential PET-MAD, first guess at the structure, which DFT may not use (14 atoms): 13 s on 4 vCPUs (AMD EPYC).", "r²SCAN+rVV10 single point, 2 runs (14 atoms, spin-polarised): 14 s (24 k-points) and 16 s (30 k-points) on 4 vCPUs (Intel Xeon).", "r²SCAN+rVV10 single point (14 atoms, 120 k-points): 17 s on 16 vCPUs (AMD EPYC).", "r²SCAN+rVV10 relaxation, 2 runs (14 atoms, 6 steps): 14 s (30 k-points) and 15 s (3×3×3 k-mesh) on 16 vCPUs (Intel Xeon).", "r²SCAN+rVV10 single point with band energies, 2 runs (14 atoms, 30 k-points): 8 s (bands at 76 k-points) and 9 s (bands at 28 k-points) on 16 vCPUs (Intel Xeon).", "r²SCAN+rVV10 single point with band energies (14 atoms, 30 k-points, bands at 9 k-points): 15 s on 4 vCPUs (Intel Xeon).", "Together these used 21 vCPU-minutes."]}}